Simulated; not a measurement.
{"formula": "RbNaAgCl3", "space_group": "P2_1/m", "property": "Bader charges", "method": {"name": "r²SCAN+rVV10, with Bader's analysis of the density", "program": "our DFT code", "known_error": "In our tests on over 100 crystals, our DFT code's and VASP's mean charges of an element differed by 0.01 e in the median, and by about 0.3 e at most, in perchlorates, where our DFT code's match a calculation with all the electrons."}, "notes": ["Sites are numbered by element in the order of the structure's list, and are given only where an element's atoms differ by 0.05 e or more.", "A Bader charge is not an oxidation state: in a salt it's usually smaller, and in an alloy it also counts how the atoms share the space.", "Our own script averages the atoms' charges, and gives any maximum of the density on a bond between two like atoms of a non-metal or metalloid to those atoms.", "The remaining notes are on the crystal's structure and ground state.", "r²SCAN+rVV10 puts Cu's and Ag's filled d levels too high, so such a compound's gap is typically 1 to 2 eV too narrow, and can close."], "values": {"mean_charges_e": {"Rb": 0.86, "Na": 0.88, "Ag": 0.52, "Cl": -0.75}, "charges_of_unlike_sites_e": {"Cl1": -0.76, "Cl2": -0.85, "Cl3": -0.64}, "mean_basin_volumes_Å3": {"Rb": 27.4, "Na": 9.2, "Ag": 20.7, "Cl": 32.9}}, "structure": {"cell": {"a": 8.348, "b": 4.207, "c": 9.562, "beta": 109.1}, "sites": [["Rb", "2e", 0.2272, 0.25, 0.2399], ["Na", "2e", 0.6677, 0.25, 0.1283], ["Ag", "2e", 0.1089, 0.25, 0.6008], ["Cl", "2e", 0.0971, 0.25, 0.863], ["Cl", "2e", 0.5238, 0.25, 0.8321], ["Cl", "2e", 0.7592, 0.25, 0.476]], "relaxed_in": "r²SCAN+rVV10", "starting_structure": "a calculated one from the Alexandria database"}, "ground_state": {"method": "r²SCAN+rVV10", "program": "our DFT code", "energy_above_hull_meV_per_atom": 44, "magnetic_order": "none"}, "run_times": {"this_property": ["Our DFT code, r²SCAN+rVV10 single point with Bader charges (12 atoms, 120 k-points): 12 s on 16 vCPUs (Intel Xeon)."]}}